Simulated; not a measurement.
{"formula": "Ti2CrB6", "space_group": "P6/mmm", "property": "Bader charges", "method": {"name": "r²SCAN, with Bader's analysis of the density", "program": "our DFT code", "known_error": "In our tests on over 100 crystals, our DFT code's and VASP's mean charges of an element differed by 0.01 e in the median, and by about 0.3 e at most, in perchlorates, where our DFT code's match a calculation with all the electrons."}, "notes": ["A Bader charge is not an oxidation state: in a salt it's usually smaller, and in an alloy it also counts how the atoms share the space.", "Our own script averages the atoms' charges, and gives any maximum of the density on a bond between two like atoms of a non-metal or metalloid to those atoms.", "Electrons between the atoms, as in an electride, count as an atom's unless the density has a maximum there.", "The remaining notes are on the crystal's structure and ground state.", "r²SCAN puts the magnetic metals Cr, Fe and Co too low in energy beside many of their compounds, so one that has been made can seem unstable, most of all where that element is among its competing phases.", "r²SCAN can give a metal moments that are too large, or that the real one lacks, and can choose the wrong order."], "values": {"mean_charges_e": {"Ti": 1.53, "Cr": 1.1, "B": -0.69}, "mean_basin_volumes_Å3": {"Ti": 8.2, "Cr": 8.8, "B": 8.2}}, "structure": {"cell": {"a": 5.202, "c": 3.181}, "sites": [["Ti", "2c", "1/3", "2/3", 0], ["Cr", "1a", 0, 0, 0], ["B", "6k", 0.3316, 0, 0.5]], "relaxed_in": "r²SCAN", "starting_structure": "a calculated one from the Alexandria database"}, "ground_state": {"method": "r²SCAN", "program": "our DFT code", "energy_above_hull_meV_per_atom": 12, "magnetic_order": "ferromagnetic"}, "run_times": {"this_property": ["Our DFT code, r²SCAN single point with Bader charges (9 atoms, 1,600 k-points, spin-polarised): 49 s on 4 vCPUs (AMD EPYC)."]}}